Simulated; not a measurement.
{"formula": "CsRb2Np3S8", "space_group": "R3m", "property": "refractive index and optical absorption", "method": {"name": "r²SCAN+rVV10 by independent particles, moved to HSE06's gap, without excitons, local fields, phonons or spin–orbit coupling", "program": "dft", "known_error": "We have no test on magnets, and in our tests on 54 other crystals with direct gaps over 1.2 eV, it missed the refractive index measured below the gap by 3% on average."}, "notes": ["Spin–orbit coupling, which is left out, splits a partly filled f shell, and may change the gap and this spectrum markedly.", "The onsets share the error of HSE06's gap. We have no test on such magnets, and in our tests on four magnetic dioxides of actinides HSE06 missed the measured gap by 0.3 eV on average.", "The remaining notes are on the crystal's structure and ground state.", "A partly filled 5f shell has several states in r²SCAN, and a calculation can end in one that is up to 0.1 eV per atom above the lowest, with another gap and another ranking of the magnetic orders.", "The ground state's moments on neptunium are the spins alone, without the orbital moments that spin–orbit coupling brings. The real moments on neptunium, and their order, may be quite different, or they may vanish.", "r²SCAN puts the filled 5f levels of neptunium too high and the empty ones too low, so the real gap may be much wider than r²SCAN's.", "r²SCAN+rVV10 can choose the wrong magnetic order, or give one to a crystal that really has none."], "caution": "Some of these results are doubtful; see the notes after them.", "structure": {"cell": {"a": 8.191, "c": 23.92}, "sites": [["Cs", "3a", 0, 0, 0], ["Rb", "3a", 0, 0, 0.2718], ["Rb", "3a", 0, 0, 0.638], ["Np", "9b", 0.1662, 0.8338, 0.4712], ["S", "3a", 0, 0, 0.4106], ["S", "3a", 0, 0, 0.8623], ["S", "9b", 0.1481, 0.8519, 0.7468], ["S", "9b", 0.1842, 0.8158, 0.1965]], "relaxed_in": "r²SCAN+rVV10", "starting_structure": "a calculated one from the Alexandria database"}, "values": {"refractive_index_at_long_wavelengths": 2.3, "electronic_permittivity": 5.27, "refractive_index_at_589_nm": 2.48, "refractive_index_at_589_nm_by_polarisation": {"across c": 2.59, "along c": 2.25}, "birefringence_at_long_wavelengths": 0.309, "birefringence_at_589_nm": 0.424, "abbe_number": null, "onset_of_direct_absorption_at_1_per_μm_eV": 1.58, "onset_above_band_gap_eV": 0.12, "onset_of_direct_absorption_at_10_per_μm_eV": 2.71, "direct_absorption_at_589_nm_per_μm": 6.0, "efficiency_of_an_ideal_solar_cell_0.5_μm_thick_by_direct_absorption_percent": 29.5}, "ground_state": {"method": "r²SCAN+rVV10", "program": "dft", "energy_above_hull_meV_per_atom": 108, "magnetic_order": "ferrimagnetic"}, "notes_on_the_results": {"notes": ["Every transition is moved up by 0.74 eV, which makes the least direct gap 1.46 eV, as in HSE06. That is also its band gap.", "The transition across r²SCAN+rVV10's least direct gap is forbidden or nearly so: its Kane energy 2|p|²/m is under 0.01 eV. The first transition at that point whose mean Kane energy is 1 eV or more lies 2.12 eV higher.", "Some polarisation reaches 1 per μm at 1.47 eV, and at 1.78 eV all of them do, a spread of 0.30 eV. By axis, it is first reached at 1.57 eV across c and 1.76 eV along c. In between, the strongest absorption falls back to 1.1 per μm, at 1.54 eV.", "Up to 8 eV, the mean ε₂, smoothed by 0.1 eV, has a peak of 4.5 at 5.1 eV.", "Light of 589 nm lies above the direct gap, so the index there is the real part of a complex one, which we haven't tested and which can change fast with the wavelength. The mean index doesn't rise from 656 nm to 486, where it is 2.48 and 2.36, so it has no Abbe number.", "Sunlight (AM1.5G) offers 30.6 mA/cm² above the band gap of 1.46 eV, of which a film 500 nm thick on a mirror, with no reflection at its front, absorbs 27.7. With only the radiative loss of a perfect absorber with that gap, a film's efficiency would be 29.5%. That is as uncertain as the absorption near the edge.", "The shift exceeds the gap that it corrects, so the strength of the absorption near the edge is uncertain. Where that absorption is strong, the index is uncertain too, even at long wavelengths. In a magnet one shift for all transitions is crude, and those within an ion's own shell, which colour many such crystals, are missing. Its magnetic order, with its orbitals, has less symmetry than the given structure, and so adds to any difference between polarisations. Domains, or warmth, would average that part out. With Np, spin–orbit coupling could lower the edge by anything from almost nothing to about 1.2 eV, and no value from this spectrum is corrected for that. If p, d or f levels of Np form a band edge, spin–orbit coupling mixes them, which can brighten a weak or forbidden transition, though not one that parity forbids, and can shrink the spread between polarisations. r²SCAN+rVV10 misplaces the f levels of Np, so the transitions from or to them are unreliable.", "The order of its spins splits polarisations that the given structure makes alike, so the spread of the onsets is unsure, and the birefringence may owe something to that order.", "The remaining notes are on the crystal's structure and ground state.", "In its magnetic order, a distortion shifts atoms by up to 0.08 Å, which is averaged out in the structure that is given."]}, "run_times": {"this_property": ["HSE06 single point with band energies, with its SCF unconverged, 2 runs (28 atoms, 4 k-points, bands at 4 k-points, spin-polarised): 2.4 to 4.9 min each on 32 vCPUs (Intel Xeon).", "PBEsol+U single point, 2 runs (28 atoms, 4 k-points, spin-polarised): 2.0 to 12 min each on 4 vCPUs (Intel Xeon).", "PBEsol+U search for the lowest filling of the orbitals (28 atoms, 4 k-points, spin-polarised, light settings): 18 min on 4 vCPUs (Intel Xeon).", "HSE06 single point with band energies (28 atoms, 4 k-points, bands at 4 k-points, spin-polarised): 21 min on 32 vCPUs (Intel Xeon).", "r²SCAN+rVV10 single point with independent-particle optics, with its SCF unconverged, 2 runs (28 atoms, 48 k-points, spin-polarised): 8.5 min (1 k-point for the optics, 118 empty bands) and 27 min (231 empty bands) on 16 vCPUs.", "r²SCAN+rVV10 single point with independent-particle optics, 2 runs (28 atoms, 48 k-points, spin-polarised): 37 min (1 k-point for the optics, 118 empty bands) and 88 min (231 empty bands, k·p interpolation between the k-points) on 32 vCPUs (Intel Xeon).", "Together these used 94 vCPU-hours."]}}